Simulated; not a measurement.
{"series": "dissociative adsorption, as the site changes (reaction: SiH₃CH₃(g) → SiH₃* + CH₃*; crystal: Si; face: (110); cover of the other sites: H)", "what_changes": "the site", "about": "These values are gathered from the members' own records, and the series may have further members that aren't given here. A pair of members is compared in the methods that have both. The methods disagree on it if two put it in opposite orders, each by more than any stated margin, and it's otherwise too close to tell if one is within that margin. Signs are counted likewise. A percentage is null where the mean size is within the margin. Agreement between methods doesn't show that they're right.", "quantities": [{"quantity": "the barrier from the lowest earlier minimum on the surface to the saddle, in eV", "methods_and_checks": [{"for": ["at two bonded surface atoms (bare Si and bare Si)"], "about": "Plane-wave PAW DFT on slabs in the DFT code, with no zero-point terms. A learned potential proposed the structures, r²SCAN+rVV10 converged them, and any other method is a single point on those. This sort of step missed our check against measurements. Against 3 measured activation energies of hydrides' and HCl's sticking on Si(001) and Ge(001), with zero-point terms added and the lowest of our mechanisms for each, r²SCAN+rVV10 was off by 0.33 eV on average (98% of their mean size), and too low in each. On the same structures the error was 0.26 eV (77%) in HSE06-D3(BJ), 0.21 eV (62%) in rev-vdW-DF2, 0.19 eV (57%) in RPBE. An apparent activation energy of sticking is only a rough measure of the saddle's energy from the gas. RPBE has no dispersion term, so can put a state that dispersion binds, as it does a large adsorbed molecule, far too high. The methods' agreement is therefore also counted without it. A value “on a cluster” is a hybrid's on the slab, corrected to the named method on a cluster that is cut from it, and so isn't independent of that hybrid's."}, {"for": ["at two top atoms that face each other across a trough (bare Si and bare Si)"], "about": "Plane-wave PAW DFT on slabs in the DFT code, with no zero-point terms. A learned potential proposed the structures, r²SCAN+rVV10 converged them, and any other method is a single point on those. This sort of step missed our check against measurements. Against 3 measured activation energies of hydrides' and HCl's sticking on Si(001) and Ge(001), with zero-point terms added and the lowest of our mechanisms for each, r²SCAN+rVV10 was off by 0.33 eV on average (98% of their mean size), and too low in each. On the same structures the error was 0.26 eV (77%) in HSE06-D3(BJ), 0.21 eV (62%) in rev-vdW-DF2, 0.19 eV (57%) in RPBE. An apparent activation energy of sticking is only a rough measure of the saddle's energy from the gas. RPBE has no dispersion term, so can put a state that dispersion binds, as it does a large adsorbed molecule, far too high. The methods' agreement is therefore also counted without it."}], "members": [{"member": "at two bonded surface atoms (bare Si and bare Si)", "r²SCAN+rVV10": 1.29, "CCSD(T) on a cluster": 1.42, "HSE06-D3(BJ)": 1.29, "rev-vdW-DF2": 1.32, "RPBE": 1.38, "ωB97M-V on a cluster": 1.4}, {"member": "at two top atoms that face each other across a trough (bare Si and bare Si)", "r²SCAN+rVV10": 0.63, "HSE06-D3(BJ)": 0.55, "rev-vdW-DF2": 0.5, "RPBE": 0.85}], "agreement": {"margin": 0.03, "all methods but CCSD(T) on a cluster and RPBE and ωB97M-V on a cluster": {"on_each_member's_sign": {"agree": 2, "disagree": 0}, "on_each_pair's_order": {"agree": 1, "disagree": 0}}, "all methods": {"on_each_member's_sign": {"agree": 2, "disagree": 0}, "on_each_pair's_order": {"agree": 1, "disagree": 0}}, "HSE06-D3(BJ) against r²SCAN+rVV10": {"on_each_member's_sign": {"agree": 2, "disagree": 0}, "on_each_pair's_order": {"agree": 1, "disagree": 0}, "mean_difference": -0.04, "mean_absolute_difference_as_percent_of_the_mean_size": 4.2, "mean_absolute_difference_in_changes_between_members_as_percent_of_their_mean_size": 12.1}, "rev-vdW-DF2 against r²SCAN+rVV10": {"on_each_member's_sign": {"agree": 2, "disagree": 0}, "on_each_pair's_order": {"agree": 1, "disagree": 0}, "mean_difference": -0.05, "mean_absolute_difference_as_percent_of_the_mean_size": 8.3, "mean_absolute_difference_in_changes_between_members_as_percent_of_their_mean_size": 24.2}, "RPBE against r²SCAN+rVV10": {"on_each_member's_sign": {"agree": 2, "disagree": 0}, "on_each_pair's_order": {"agree": 1, "disagree": 0}, "mean_difference": 0.155, "mean_absolute_difference_as_percent_of_the_mean_size": 16.1, "mean_absolute_difference_in_changes_between_members_as_percent_of_their_mean_size": 19.7}}}, {"quantity": "the largest rise on the whole way from the reactants to the products, any desorption included, in eV", "methods_and_checks": [{"for": ["at two bonded surface atoms (bare Si and bare Si)"], "about": "Plane-wave PAW DFT on slabs in the DFT code, with no zero-point terms. A learned potential proposed the structures, r²SCAN+rVV10 converged them, and any other method is a single point on those. This sort of step missed our check against measurements. Against 3 measured activation energies of hydrides' and HCl's sticking on Si(001) and Ge(001), with zero-point terms added and the lowest of our mechanisms for each, r²SCAN+rVV10 was off by 0.33 eV on average (98% of their mean size), and too low in each. On the same structures the error was 0.26 eV (77%) in HSE06-D3(BJ), 0.21 eV (62%) in rev-vdW-DF2, 0.19 eV (57%) in RPBE. An apparent activation energy of sticking is only a rough measure of the saddle's energy from the gas. RPBE has no dispersion term, so can put a state that dispersion binds, as it does a large adsorbed molecule, far too high. The methods' agreement is therefore also counted without it. A value “on a cluster” is a hybrid's on the slab, corrected to the named method on a cluster that is cut from it, and so isn't independent of that hybrid's."}, {"for": ["at two top atoms that face each other across a trough (bare Si and bare Si)"], "about": "Plane-wave PAW DFT on slabs in the DFT code, with no zero-point terms. A learned potential proposed the structures, r²SCAN+rVV10 converged them, and any other method is a single point on those. This sort of step missed our check against measurements. Against 3 measured activation energies of hydrides' and HCl's sticking on Si(001) and Ge(001), with zero-point terms added and the lowest of our mechanisms for each, r²SCAN+rVV10 was off by 0.33 eV on average (98% of their mean size), and too low in each. On the same structures the error was 0.26 eV (77%) in HSE06-D3(BJ), 0.21 eV (62%) in rev-vdW-DF2, 0.19 eV (57%) in RPBE. An apparent activation energy of sticking is only a rough measure of the saddle's energy from the gas. RPBE has no dispersion term, so can put a state that dispersion binds, as it does a large adsorbed molecule, far too high. The methods' agreement is therefore also counted without it."}], "members": [{"member": "at two bonded surface atoms (bare Si and bare Si)", "r²SCAN+rVV10": 1.29, "CCSD(T) on a cluster": 1.42, "HSE06-D3(BJ)": 1.29, "rev-vdW-DF2": 1.32, "RPBE": 1.49, "ωB97M-V on a cluster": 1.4}, {"member": "at two top atoms that face each other across a trough (bare Si and bare Si)", "r²SCAN+rVV10": 0.63, "HSE06-D3(BJ)": 0.55, "rev-vdW-DF2": 0.5, "RPBE": 0.96}], "agreement": {"margin": 0.03, "all methods but CCSD(T) on a cluster and RPBE and ωB97M-V on a cluster": {"on_each_member's_sign": {"agree": 2, "disagree": 0}, "on_each_pair's_order": {"agree": 1, "disagree": 0}}, "all methods": {"on_each_member's_sign": {"agree": 2, "disagree": 0}, "on_each_pair's_order": {"agree": 1, "disagree": 0}}, "HSE06-D3(BJ) against r²SCAN+rVV10": {"on_each_member's_sign": {"agree": 2, "disagree": 0}, "on_each_pair's_order": {"agree": 1, "disagree": 0}, "mean_difference": -0.04, "mean_absolute_difference_as_percent_of_the_mean_size": 4.2, "mean_absolute_difference_in_changes_between_members_as_percent_of_their_mean_size": 12.1}, "rev-vdW-DF2 against r²SCAN+rVV10": {"on_each_member's_sign": {"agree": 2, "disagree": 0}, "on_each_pair's_order": {"agree": 1, "disagree": 0}, "mean_difference": -0.05, "mean_absolute_difference_as_percent_of_the_mean_size": 8.3, "mean_absolute_difference_in_changes_between_members_as_percent_of_their_mean_size": 24.2}, "RPBE against r²SCAN+rVV10": {"on_each_member's_sign": {"agree": 2, "disagree": 0}, "on_each_pair's_order": {"agree": 1, "disagree": 0}, "mean_difference": 0.265, "mean_absolute_difference_as_percent_of_the_mean_size": 27.6, "mean_absolute_difference_in_changes_between_members_as_percent_of_their_mean_size": 19.7}}}, {"quantity": "the saddle's energy from the gas, in eV", "methods_and_checks": [{"for": ["at two bonded surface atoms (bare Si and bare Si)"], "about": "Plane-wave PAW DFT on slabs in the DFT code, with no zero-point terms. A learned potential proposed the structures, r²SCAN+rVV10 converged them, and any other method is a single point on those. This sort of step missed our check against measurements. Against 3 measured activation energies of hydrides' and HCl's sticking on Si(001) and Ge(001), with zero-point terms added and the lowest of our mechanisms for each, r²SCAN+rVV10 was off by 0.33 eV on average (98% of their mean size), and too low in each. On the same structures the error was 0.26 eV (77%) in HSE06-D3(BJ), 0.21 eV (62%) in rev-vdW-DF2, 0.19 eV (57%) in RPBE. An apparent activation energy of sticking is only a rough measure of the saddle's energy from the gas. RPBE has no dispersion term, so can put a state that dispersion binds, as it does a large adsorbed molecule, far too high. The methods' agreement is therefore also counted without it. A value “on a cluster” is a hybrid's on the slab, corrected to the named method on a cluster that is cut from it, and so isn't independent of that hybrid's."}, {"for": ["at two top atoms that face each other across a trough (bare Si and bare Si)"], "about": "Plane-wave PAW DFT on slabs in the DFT code, with no zero-point terms. A learned potential proposed the structures, r²SCAN+rVV10 converged them, and any other method is a single point on those. This sort of step missed our check against measurements. Against 3 measured activation energies of hydrides' and HCl's sticking on Si(001) and Ge(001), with zero-point terms added and the lowest of our mechanisms for each, r²SCAN+rVV10 was off by 0.33 eV on average (98% of their mean size), and too low in each. On the same structures the error was 0.26 eV (77%) in HSE06-D3(BJ), 0.21 eV (62%) in rev-vdW-DF2, 0.19 eV (57%) in RPBE. An apparent activation energy of sticking is only a rough measure of the saddle's energy from the gas. RPBE has no dispersion term, so can put a state that dispersion binds, as it does a large adsorbed molecule, far too high. The methods' agreement is therefore also counted without it."}], "members": [{"member": "at two bonded surface atoms (bare Si and bare Si)", "r²SCAN+rVV10": 0.76, "CCSD(T) on a cluster": 0.94, "HSE06-D3(BJ)": 0.67, "rev-vdW-DF2": 0.84, "RPBE": 1.49, "ωB97M-V on a cluster": 0.83}, {"member": "at two top atoms that face each other across a trough (bare Si and bare Si)", "r²SCAN+rVV10": 0.39, "HSE06-D3(BJ)": 0.2, "rev-vdW-DF2": 0.25, "RPBE": 0.96}], "agreement": {"margin": 0.03, "all methods but CCSD(T) on a cluster and RPBE and ωB97M-V on a cluster": {"on_each_member's_sign": {"agree": 2, "disagree": 0}, "on_each_pair's_order": {"agree": 1, "disagree": 0}}, "all methods": {"on_each_member's_sign": {"agree": 2, "disagree": 0}, "on_each_pair's_order": {"agree": 1, "disagree": 0}}, "HSE06-D3(BJ) against r²SCAN+rVV10": {"on_each_member's_sign": {"agree": 2, "disagree": 0}, "on_each_pair's_order": {"agree": 1, "disagree": 0}, "mean_difference": -0.14, "mean_absolute_difference_as_percent_of_the_mean_size": 24.3, "mean_absolute_difference_in_changes_between_members_as_percent_of_their_mean_size": 27.0}, "rev-vdW-DF2 against r²SCAN+rVV10": {"on_each_member's_sign": {"agree": 2, "disagree": 0}, "on_each_pair's_order": {"agree": 1, "disagree": 0}, "mean_difference": -0.03, "mean_absolute_difference_as_percent_of_the_mean_size": 19.1, "mean_absolute_difference_in_changes_between_members_as_percent_of_their_mean_size": 59.5}, "RPBE against r²SCAN+rVV10": {"on_each_member's_sign": {"agree": 2, "disagree": 0}, "on_each_pair's_order": {"agree": 1, "disagree": 0}, "mean_difference": 0.65, "mean_absolute_difference_as_percent_of_the_mean_size": 113.0, "mean_absolute_difference_in_changes_between_members_as_percent_of_their_mean_size": 43.2}}}, {"quantity": "the adsorption energy, in eV", "methods_and_checks": [{"for": ["at two bonded surface atoms (bare Si and bare Si)"], "about": "Plane-wave PAW DFT on slabs in the DFT code, with no zero-point terms. A learned potential proposed the structures, r²SCAN+rVV10 converged them, and any other method is a single point on those. This sort of step missed our check against measurements. Against 3 measured activation energies of hydrides' and HCl's sticking on Si(001) and Ge(001), with zero-point terms added and the lowest of our mechanisms for each, r²SCAN+rVV10 was off by 0.33 eV on average (98% of their mean size), and too low in each. On the same structures the error was 0.26 eV (77%) in HSE06-D3(BJ), 0.21 eV (62%) in rev-vdW-DF2, 0.19 eV (57%) in RPBE. An apparent activation energy of sticking is only a rough measure of the saddle's energy from the gas. RPBE has no dispersion term, so can put a state that dispersion binds, as it does a large adsorbed molecule, far too high. The methods' agreement is therefore also counted without it. A value “on a cluster” is a hybrid's on the slab, corrected to the named method on a cluster that is cut from it, and so isn't independent of that hybrid's."}, {"for": ["at two top atoms that face each other across a trough (bare Si and bare Si)"], "about": "Plane-wave PAW DFT on slabs in the DFT code, with no zero-point terms. A learned potential proposed the structures, r²SCAN+rVV10 converged them, and any other method is a single point on those. This sort of step missed our check against measurements. Against 3 measured activation energies of hydrides' and HCl's sticking on Si(001) and Ge(001), with zero-point terms added and the lowest of our mechanisms for each, r²SCAN+rVV10 was off by 0.33 eV on average (98% of their mean size), and too low in each. On the same structures the error was 0.26 eV (77%) in HSE06-D3(BJ), 0.21 eV (62%) in rev-vdW-DF2, 0.19 eV (57%) in RPBE. An apparent activation energy of sticking is only a rough measure of the saddle's energy from the gas. RPBE has no dispersion term, so can put a state that dispersion binds, as it does a large adsorbed molecule, far too high. The methods' agreement is therefore also counted without it."}], "members": [{"member": "at two bonded surface atoms (bare Si and bare Si)", "r²SCAN+rVV10": -0.53, "CCSD(T) on a cluster": -0.48, "HSE06-D3(BJ)": -0.62, "rev-vdW-DF2": -0.48, "RPBE": 0.11, "ωB97M-V on a cluster": -0.57}, {"member": "at two top atoms that face each other across a trough (bare Si and bare Si)", "r²SCAN+rVV10": -0.23, "HSE06-D3(BJ)": -0.35, "rev-vdW-DF2": -0.25, "RPBE": 0.12}], "agreement": {"margin": 0.03, "all methods but CCSD(T) on a cluster and RPBE and ωB97M-V on a cluster": {"on_each_member's_sign": {"agree": 2, "disagree": 0}, "on_each_pair's_order": {"agree": 1, "disagree": 0}}, "all methods": {"on_each_member's_sign": {"agree": 0, "disagree": 2}, "on_each_pair's_order": {"agree": 0, "disagree": 0, "too_close_to_tell": 1}}, "HSE06-D3(BJ) against r²SCAN+rVV10": {"on_each_member's_sign": {"agree": 2, "disagree": 0}, "on_each_pair's_order": {"agree": 1, "disagree": 0}, "mean_difference": -0.105, "mean_absolute_difference_as_percent_of_the_mean_size": 27.6, "mean_absolute_difference_in_changes_between_members_as_percent_of_their_mean_size": 10.0}, "rev-vdW-DF2 against r²SCAN+rVV10": {"on_each_member's_sign": {"agree": 2, "disagree": 0}, "on_each_pair's_order": {"agree": 1, "disagree": 0}, "mean_difference": 0.015, "mean_absolute_difference_as_percent_of_the_mean_size": 9.2, "mean_absolute_difference_in_changes_between_members_as_percent_of_their_mean_size": 23.3}, "RPBE against r²SCAN+rVV10": {"on_each_member's_sign": {"agree": 0, "disagree": 2}, "on_each_pair's_order": {"agree": 0, "disagree": 0, "too_close_to_tell": 1}, "mean_difference": 0.495, "mean_absolute_difference_as_percent_of_the_mean_size": 130.3, "mean_absolute_difference_in_changes_between_members_as_percent_of_their_mean_size": 96.7}}}, {"quantity": "the reaction energy, in eV", "methods_and_checks": [{"for": ["at two bonded surface atoms (bare Si and bare Si)"], "about": "Plane-wave PAW DFT on slabs in the DFT code, with no zero-point terms. A learned potential proposed the structures, r²SCAN+rVV10 converged them, and any other method is a single point on those. This sort of step missed our check against measurements. Against 3 measured activation energies of hydrides' and HCl's sticking on Si(001) and Ge(001), with zero-point terms added and the lowest of our mechanisms for each, r²SCAN+rVV10 was off by 0.33 eV on average (98% of their mean size), and too low in each. On the same structures the error was 0.26 eV (77%) in HSE06-D3(BJ), 0.21 eV (62%) in rev-vdW-DF2, 0.19 eV (57%) in RPBE. An apparent activation energy of sticking is only a rough measure of the saddle's energy from the gas. RPBE has no dispersion term, so can put a state that dispersion binds, as it does a large adsorbed molecule, far too high. The methods' agreement is therefore also counted without it. A value “on a cluster” is a hybrid's on the slab, corrected to the named method on a cluster that is cut from it, and so isn't independent of that hybrid's."}, {"for": ["at two top atoms that face each other across a trough (bare Si and bare Si)"], "about": "Plane-wave PAW DFT on slabs in the DFT code, with no zero-point terms. A learned potential proposed the structures, r²SCAN+rVV10 converged them, and any other method is a single point on those. This sort of step missed our check against measurements. Against 3 measured activation energies of hydrides' and HCl's sticking on Si(001) and Ge(001), with zero-point terms added and the lowest of our mechanisms for each, r²SCAN+rVV10 was off by 0.33 eV on average (98% of their mean size), and too low in each. On the same structures the error was 0.26 eV (77%) in HSE06-D3(BJ), 0.21 eV (62%) in rev-vdW-DF2, 0.19 eV (57%) in RPBE. An apparent activation energy of sticking is only a rough measure of the saddle's energy from the gas. RPBE has no dispersion term, so can put a state that dispersion binds, as it does a large adsorbed molecule, far too high. The methods' agreement is therefore also counted without it."}], "members": [{"member": "at two bonded surface atoms (bare Si and bare Si)", "r²SCAN+rVV10": -2.33, "CCSD(T) on a cluster": -2.38, "HSE06-D3(BJ)": -2.46, "rev-vdW-DF2": -2.13, "RPBE": -1.43, "ωB97M-V on a cluster": -2.37}, {"member": "at two top atoms that face each other across a trough (bare Si and bare Si)", "r²SCAN+rVV10": -2.21, "HSE06-D3(BJ)": -2.39, "rev-vdW-DF2": -2.21, "RPBE": -1.51}], "agreement": {"margin": 0.03, "all methods but CCSD(T) on a cluster and RPBE and ωB97M-V on a cluster": {"on_each_member's_sign": {"agree": 2, "disagree": 0}, "on_each_pair's_order": {"agree": 0, "disagree": 1}}, "all methods": {"on_each_member's_sign": {"agree": 2, "disagree": 0}, "on_each_pair's_order": {"agree": 0, "disagree": 1}}, "HSE06-D3(BJ) against r²SCAN+rVV10": {"on_each_member's_sign": {"agree": 2, "disagree": 0}, "on_each_pair's_order": {"agree": 1, "disagree": 0}, "mean_difference": -0.155, "mean_absolute_difference_as_percent_of_the_mean_size": 6.8, "mean_absolute_difference_in_changes_between_members_as_percent_of_their_mean_size": 41.7}, "rev-vdW-DF2 against r²SCAN+rVV10": {"on_each_member's_sign": {"agree": 2, "disagree": 0}, "on_each_pair's_order": {"agree": 0, "disagree": 1}, "mean_difference": 0.1, "mean_absolute_difference_as_percent_of_the_mean_size": 4.4, "mean_absolute_difference_in_changes_between_members_as_percent_of_their_mean_size": 166.7}, "RPBE against r²SCAN+rVV10": {"on_each_member's_sign": {"agree": 2, "disagree": 0}, "on_each_pair's_order": {"agree": 0, "disagree": 1}, "mean_difference": 0.8, "mean_absolute_difference_as_percent_of_the_mean_size": 35.2, "mean_absolute_difference_in_changes_between_members_as_percent_of_their_mean_size": 166.7}}}]}